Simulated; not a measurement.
{"series": "Permittivity and gap: perovskite ATiO₃, as a (001) film clamped to the lattice of SrVO₃", "what_changes": "A", "about": "These values are gathered from the members' own records, and the series may have further members that aren't given here. A pair of members is compared in the methods that have both. The methods disagree on it if two put it in opposite orders, each by more than any stated margin, and it's otherwise too close to tell if one is within that margin. Signs are counted likewise. A percentage is null where the mean size is within the margin. Agreement between methods doesn't show that they're right.", "quantities": [{"quantity": "1000 over the static permittivity normal to the film", "methods_and_checks": [{"for": ["Ba"], "about": "DFT in VASP at 0 K, in small ordered cells, from structures that the learned potential PET-MAD proposed. Each functional has its own relaxations. A ferroelectric cell's permittivity is that of one frozen domain. So a dopant or strain that makes it more polar can lower it here, and yet raise it at room temperature, by bringing the Curie point nearer. No such permittivity has a check against measurements. Of the checks against measurements that bear on such cells, r²SCAN+rVV10 passed 2 and missed 3, as the members' records say."}, {"for": ["Ca"], "about": "DFT in VASP at 0 K, in small ordered cells, from structures that the learned potential PET-MAD proposed. Each functional has its own relaxations. A ferroelectric cell's permittivity is that of one frozen domain. So a dopant or strain that makes it more polar can lower it here, and yet raise it at room temperature, by bringing the Curie point nearer. No such permittivity has a check against measurements. Of the checks against measurements that bear on such cells, r²SCAN+rVV10 passed 2 and missed 3, as the members' records say. Undoped CaTiO₃'s permittivity in r²SCAN+rVV10 is about 290 to 590 along its axes, against a measured 170 at room temperature (quoted by Železný and others)."}, {"for": ["Sr"], "about": "DFT in VASP at 0 K, in small ordered cells, from structures that the learned potential PET-MAD proposed. Each functional has its own relaxations. A ferroelectric cell's permittivity is that of one frozen domain. So a dopant or strain that makes it more polar can lower it here, and yet raise it at room temperature, by bringing the Curie point nearer. No such permittivity has a check against measurements. Of the checks against measurements that bear on such cells, r²SCAN+rVV10 passed 2 and missed 3, as the members' records say. Undoped SrTiO₃ is slightly ferroelectric here in r²SCAN+rVV10 and PBEsol, but not in the LDA, so a change that undoes this can raise its permittivity. The real crystal isn't polar even when cold, because of its ions' quantum motion, which is left out here."}], "agreement": {"margin": 0.6, "all methods": {"on_each_pair's_order": {"agree": 3, "disagree": 0}}, "LDA against r²SCAN+rVV10": {"on_each_pair's_order": {"agree": 3, "disagree": 0}, "mean_difference": -3.13, "mean_absolute_difference_as_percent_of_the_mean_size": 19.5}}}, {"quantity": "1000 over the mean static permittivity"}, {"quantity": "the permittivity between fields of ±1 MV/cm normal to the film", "methods_and_checks": ["DFT in VASP at 0 K, in small ordered cells, from structures that the learned potential PET-MAD proposed. Each functional has its own relaxations. Of the checks against measurements that bear on such cells, r²SCAN+rVV10 passed none and missed 1, as the members' records say."], "agreement": {"margin": 4.0, "all methods": {"on_each_pair's_order": {"agree": 2, "disagree": 1}}, "LDA against r²SCAN+rVV10": {"on_each_pair's_order": {"agree": 2, "disagree": 1}, "mean_difference": 56.0, "mean_absolute_difference_as_percent_of_the_mean_size": 99.2}}}, {"quantity": "the gap, in eV", "methods_and_checks": ["DFT in VASP at 0 K, in small ordered cells, from structures that the learned potential PET-MAD proposed. Each functional has its own relaxations, but for the hybrids and any G₀W₀, which are on the r²SCAN+rVV10 structures. Of the checks against measurements that bear on such cells, HSE06 passed 1 and missed none, as the members' records say."], "agreement": {"margin": 0.02, "all methods": {"on_each_pair's_order": {"agree": 3, "disagree": 0}}, "LDA against r²SCAN+rVV10": {"on_each_pair's_order": {"agree": 3, "disagree": 0}, "mean_difference": -0.397, "mean_absolute_difference_as_percent_of_the_mean_size": 15.4}, "HSE06 against r²SCAN+rVV10": {"on_each_pair's_order": {"agree": 3, "disagree": 0}, "mean_difference": 1.14, "mean_absolute_difference_as_percent_of_the_mean_size": 44.4}, "dielectric-dependent hybrid against r²SCAN+rVV10": {"on_each_pair's_order": {"agree": 3, "disagree": 0}, "mean_difference": 1.12, "mean_absolute_difference_as_percent_of_the_mean_size": 43.5}}}]}